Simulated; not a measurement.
{"formula": "Mg6Pd2Ga", "space_group": "Immm", "property": "optical response and colour of a metal", "method": {"name": "r²SCAN", "program": "dft", "known_error": "In our tests on 21 metals, its reflectance near 633 nm missed the measured one by 4 percentage points in the median, but by 19 to 28 in copper, TiN and AuAl₂, and in an earlier test by 38 in VN."}, "notes": ["The spectrum is that of independent particles, without local fields or spin–orbit coupling. The free electrons' damping isn't calculated, but taken as 0.1 eV. The transitions between bands are smeared by 0.1 eV, and their lifetimes, which would smooth peaks and dips, are left out.", "A reflectance is a flat surface's at normal incidence, and the colour is that of its mirror reflection in daylight. They and ε are means over polarisations. The film is free-standing and has that mean ε, and the sunlight is AM1.5G. The sphere is far smaller than the wavelength, and a value for a range is a mean over photon energy.", "The lowest plasmon is taken as the first energy at which ε₁ rises through zero with an ε₂ under 2, or under 5 if that zero is sharp. The strongest peak of energy loss can lie far higher. Over 8 eV ε₁ often grazes zero, so the plasmon can be many eV wide, and another zero could have counted. Its energy hasn't been tested against measurement."], "values": {"unscreened_plasma_energy_of_free_electrons_eV": 4.56, "least_unscreened_plasma_energy_over_polarisations_eV": 4.25, "polarisation_of_plasmon_and_onset": "along b", "lowest_plasmon_eV": 10.6, "interband_onset_eV": null, "reflectance_percent": {"450 nm": 72, "550 nm": 77, "633 nm": 80, "650 nm": 79}, "permittivity_at_633_nm": {"ε1": -21, "ε2": 15}, "interband_ε2": {"0.5 eV": 142, "0.75 eV": 81, "1 eV": 50, "1.25 eV": 36, "1.5 eV": 27, "2 eV": 14, "3 eV": 6.5, "5 eV": 2.7}, "plasmonic_quality_−ε1/ε2_at_633_nm": 1.4, "colour_CIELAB": {"L*": 91, "a*": 0, "b*": 4, "C*": 4}, "sunlight_absorbed_by_an_opaque_piece_percent": 21, "daylight_through_a_10_nm_film_percent": 27, "width_of_hyperbolic_range_eV": 0.0, "absorption_of_a_small_sphere_in_water_um2_per_um3": {"400 to 700 nm": 16, "700 to 1350 nm": 2.5}, "mean_interband_ε2_from_800_to_2500_nm": 60}, "structure": {"cell": {"a": 8.319, "b": 8.706, "c": 9.599}, "sites": [["Mg", "8l", 0, 0.1998, 0.1592], ["Mg", "8m", 0.3049, 0, 0.2492], ["Mg", "8n", 0.3156, 0.2933, 0], ["Pd", "4e", 0.1813, 0, 0], ["Pd", "4i", 0, 0, 0.3575], ["Ga", "2b", 0, 0.5, 0.5], ["Ga", "2d", 0.5, 0, 0.5]], "relaxed_in": "r²SCAN", "starting_structure": "a calculated one from the Alexandria database"}, "ground_state": {"method": "r²SCAN", "program": "dft", "energy_above_hull_meV_per_atom": 39, "magnetic_order": "none"}, "notes_on_the_results": {"notes": ["The free electrons' plasma energy is 4.56 eV (4.3 along a, 4.8 along b and 4.7 along c). The plasmon is given for light polarised along b, where the crystal conducts best. With the transitions between bands, the lowest plasmon lies at 10.60 eV, where that polarisation's ε₁ rises through zero and ε₂, with the free electrons' part, is 0.81.", "For light polarised along b, the ε₂ of the transitions between bands is already over 1 at 0.3 eV, the lowest energy that is looked at, so no onset is given. A clear window, in which it stays under 1 just above the plasmon, is looked for only where the plasmon lies under 5 eV.", "At 633 nm, depending on the polarisation, it reflects 76% along a, 81% along b and 81% along c, a contrast of 6 points by the unrounded values.", "The absorption of a small sphere of it in water has no strong, clear peak between 0.5 and 5 eV, but rises to 195 μm² per μm³ by 5 eV. The sphere's plasmon needs ε₁ near −3.5 and a small ε₂."]}, "run_times": {"this_property": ["r²SCAN single point with independent-particle optics (18 atoms, 192 k-points, 48-point k-mesh for the optics, 231 bands, k·p interpolation between the k-points): 54 s on 16 vCPUs (AMD EPYC)."]}}